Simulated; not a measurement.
{"formula": "BaCaAu", "space_group": "P2_1/c", "property": "electric field gradients and quadrupole couplings", "method": {"name": "r²SCAN", "program": "dft", "known_error": "These runs use's own PAW data, which differ from the ground state's."}, "notes": ["The gradients are for atoms at rest. Vzz is the tensor's principal value of largest size. A coupling is the size of eQVzz/h, for the isotope's tabulated quadrupole moment Q (Stone, IAEA, INDC(NDS)-0833, 2021).", "Spin–orbit coupling is left out, which can move the gradients at and beside Au. In our tests it moved some heavy elements' by next to nothing, and Bi's in Bi₂Se₃ by over half."], "caution": "Some of these results are doubtful; see the notes after them.", "structure": {"cell": {"a": 9.049, "b": 6.573, "c": 8.67, "beta": 114.48}, "sites": [["Ba", "4e", 0.1492, 0.103, 0.3711], ["Ca", "4e", 0.4228, 0.6438, 0.6331], ["Au", "4e", 0.2518, 0.5646, 0.265]], "relaxed_in": "r²SCAN", "starting_structure": "a calculated one from the Alexandria database"}, "values": {"sites": {"Ba": {"Vzz_1e21_V_per_m2": 3.96, "asymmetry": 0.53, "isotope": "137Ba", "quadrupole_coupling_size_MHz": 22.6, "highest_NQR_line_MHz": 11.8}, "Ca": {"Vzz_1e21_V_per_m2": 2.68, "asymmetry": 0.24, "isotope": "43Ca", "quadrupole_coupling_size_MHz": 2.64, "highest_NQR_line_MHz": 0.562}, "Au": {"Vzz_1e21_V_per_m2": -9.12, "asymmetry": 0.16, "Vzz_axis": "at 77° to its shortest bond (to Ca)", "isotope": "197Au", "quadrupole_coupling_size_MHz": 121, "highest_NQR_line_MHz": 60.6}}}, "ground_state": {"method": "r²SCAN", "program": "dft", "energy_above_hull_meV_per_atom": null, "magnetic_order": "none"}, "notes_on_the_results": {"notes": ["By Löwdin's projections in the DFT code, Au's d orbitals hold 9.69 electrons, and dxy + dx²−y² − (dxz + dyz)/2 − dz² is −0.01, with z along the axis of Vzz. These counts move charge from anions to cations, so they compare only between sites with like neighbours, and to about 0.03 electron. A positive imbalance makes Vzz more positive, but uneven p orbitals, which aren't counted, often outweigh it.", "The gradient at Au is less sure than the known error says. Those of linear gold(I) were 11 to 38% too small, and those of square-planar gold(III) up to 1.9 mm/s off, most of all where the measured one is near zero.", "At Ba and Ca, a coarser mesh of k-points may change the gradient by up to a quarter, or by 0.04 × 10²¹ V/m² where it is small.", "The remaining notes are on the crystal's structure and ground state.", "We don't give the energy above the hull, which is in doubt."]}, "run_times": {"this_property": ["r²SCAN single point with electric field gradients (12 atoms, 420 k-points): 2.8 min on 4 vCPUs (Intel Xeon).", "r²SCAN single point with electric field gradients on a coarser k-mesh as a check (12 atoms, 192 k-points): 1.9 min on 4 vCPUs (Intel Xeon).", "r²SCAN single point (12 atoms, 200 k-points): 40 s on 16 vCPUs (Intel Xeon).", "Together these used 30 vCPU-minutes."]}}